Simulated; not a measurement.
{"formula": "In6S7", "space_group": "P2_1/m", "property": "point defect", "of": {"defect": "Se on S's site", "site": ["S", "2e", 0.2381, 0.25, 0.2286]}, "method": {"name": "HSE06 supercell at one k-point, with the atoms held where r²SCAN left them after a search in PBEsol, and corrected for its size", "program": "VASP 6.6.1, with our DFT code for the band gap and the permittivities, and pydefect 0.10.1 for the correction", "known_error": "This sort of defect wasn't checked systematically, but donors' levels deeper than 0.1 eV were 0.3 eV from measured ones on average, and anion vacancies' 0.5 eV."}, "notes": ["An electron that might trap itself beside it wasn't sought. Only the nearest neighbours are listed, so longer bonds may be left out."], "caution": "Some of these results are doubtful; see the notes after them.", "values": {"host_band_gap_eV": 0.81}, "structure": {"cell": {"a": 9.168, "b": 3.906, "c": 17.39, "beta": 101.98}, "sites": [["In", "2e", 0.0239, 0.25, 0.1035], ["In", "2e", 0.0711, 0.25, 0.6238], ["In", "2e", 0.327, 0.25, 0.9689], ["In", "2e", 0.4719, 0.25, 0.7768], ["In", "2e", 0.6442, 0.25, 0.4531], ["In", "2e", 0.8172, 0.25, 0.6875], ["S", "2e", 0.1163, 0.25, 0.8485], ["S", "2e", 0.1671, 0.25, 0.4971], ["S", "2e", 0.2381, 0.25, 0.2286], ["S", "2e", 0.537, 0.25, 0.0894], ["S", "2e", 0.5583, 0.25, 0.5898], ["S", "2e", 0.7511, 0.25, 0.324], ["S", "2e", 0.8313, 0.25, 0.9675]], "relaxed_in": "r²SCAN", "starting_structure": "a measured one from the Crystallography Open Database"}, "ground_state": {"method": "r²SCAN", "program": "our DFT code", "energy_above_hull_meV_per_atom": 23, "magnetic_order": "none"}, "notes_on_the_results": {"notes": ["Charges from +2 to −2 were calculated, in a supercell of 78 atoms whose images lie 10.0 Å apart. There, at one mean-value k-point, away from Γ, VASP relaxed 17 defect structures with PBEsol, and then, with r²SCAN, the best at each charge that the defect held. A relaxation stops, often at its first step in the second functional, once it is predicted to gain under 4 meV more in the first or 8 meV in the second, and that gain is counted. One that runs out of steps may have up to 50 meV left. The size correction (after Kumagai and Oba) uses a static permittivity of 20 to 69 by axis, from our DFT code's perturbation theory with r²SCAN. That functional gives this crystal a direct gap of only 0.46 eV, so the permittivity is a rough one, from a coarse k-mesh that avoids the points of high symmetry. Of three sites it is on the one that is lowest at a charge of 0, by 0.04 and 0.09 eV in PBEsol. Its other charges were started only there, and on another site its levels may differ. Of the seven sites that S has, only three were calculated.", "VASP then ran HSE06 on three of the defect's structures and on the perfect cell, with the atoms held. Those are the states that were stable in r²SCAN or might become so, and the hybrid hasn't tested any other charge. The valence-band top is the perfect cell's highest level, moved by r²SCAN's step from its k-point to the true top, and the gap of 0.8 eV is HSE06's by our DFT code.", "The study in r²SCAN has these doubts. At a charge of +2, but for the move of the valence-band top to HSE06's, holes are bound hardly more deeply than in the perfect crystal, if at all, and may lie on the host. So that charge isn't counted. Whether a charge more positive than 0 is stable isn't known, since that turns on an energy that this method can't give. The hybrid ran only on its structures, so a level beside a charge of +2 isn't settled here either.", "As the Fermi level rises through the gap, the defect's charge seems to go from +2 to 0. (+2/0) isn't settled, and came out 0.14 eV above the valence-band top and 0.67 eV below the conduction-band bottom. It takes more than one electron at once (negative U), and there the charge +1 lies 0.26 eV higher. No negative state was found to be stable in the gap.", "Counting from the valence-band top, the study from r²SCAN's energies, in the same gap, has (+2/0) at 0.14 eV. Not all of that study's levels are settled.", "At a charge of 0, it has 3 In at 2.67 Å, where S had 3 In at 2.55 to 2.61 Å. At a charge of +2, it has 3 In at 2.64 to 2.67 Å, where S had 3 In at 2.55 to 2.61 Å, and one In atom has moved 1.2 Å away from the defect's site.", "That near the valence-band top, and at so high a charge, (+2/0) may not lie in the gap at all, given the error of the correction for the cell's size.", "The remaining notes are on the crystal's structure and ground state.", "In r²SCAN, a gap as narrow as this crystal's is often half the real one, or less."]}, "run_times": {"this_property": ["Our DFT code, r²SCAN single point (26 atoms, 16 k-points): 12 s on 4 vCPUs (AMD EPYC).", "Our DFT code, r²SCAN single point (26 atoms, 72 k-points): 11 s on 16 vCPUs (AMD EPYC).", "Our DFT code, HSE06 single point with band energies (26 atoms, 30 k-points, bands at 2 k-points): 4.8 min on 32 vCPUs (AMD EPYC).", "Our DFT code, r²SCAN single point with band energies (26 atoms, 42 k-points, bands at 4 k-points): 11 s on 16 vCPUs (AMD EPYC).", "Our DFT code, r²SCAN DFPT permittivity and Born charges with their ground state (26 atoms, 18 k-points): 5.8 min on 16 vCPUs (AMD EPYC).", "Our DFT code, r²SCAN DFPT Γ-point phonons with their ground state (26 atoms, 18 k-points): 45 min on 16 vCPUs (AMD EPYC).", "pydefect, finite-size charge corrections, 19 runs: 2 to 6 s each on 4 vCPUs, summing to 57 s.", "Its runs, timed or not, include those on the perfect crystal, and the semilocal search for the defect's structures."]}}